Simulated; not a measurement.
{"material": "amorphous SiO₂/largely crystalline HfO₂ with an oxide layer of 50% In and 50% Nb", "family": "dipole layers between amorphous silica and largely crystalline hafnia", "design": {"dopant": "Nb", "codopant": "In", "share": 50}, "added_cations_1e14_per_cm2": {"In": 3.63, "Nb": 3.63}, "method": "Learned potentials made this structure. NEP89 quenched the two films, and PET-MAD relaxed them, and then, with every mass set to 25 u, melted the middle of the stack at 5000 K, held it at 3200 K for 4.5 ps, cooled it to 1400 K in 9 ps and then to 100 K, and relaxed it. r²SCAN at 500 eV (PAW, Γ point, dipole correction) then relaxed it for up to 12 steps, towards 0.12 eV/Å. Atoms tagged 0 stayed where the potentials put them, and those tagged 2 moved as one body. The undoped stacks' and crystalline oxides' values were calculated beforehand in the DFT code, with the same PAW files. A threshold shift is the vacuum step of a blank, which is the same stack with a layer of HfO₂, less this stack's.", "check_against_measurements": "This method missed its check: for six elements, differences between mean shifts were 0.32 V off, where 0.25 was allowed and predicting no change gives 0.44. That supports a large change's direction, and not its size. The other quantities are unchecked. No measured shift was compared for In. No measured shift was compared for Nb.", "limits": "There is no silicon channel, gate metal or fixed charge, and the layer was put at the interface by hand. The potentials have no explicit long-range electrostatics. PET-MAD's energies favour large dipoles more than r²SCAN's do, so it probably exaggerates differences between layers. The slab's free faces can set its gap. The melt's height is fixed by an assumed volume for each oxide, which the added thickness mostly repeats.", "note": "This is one small glass. Its step scatters from glass to glass by 0.6 to 1.2 V, depending on the layer, so only the mean of many is a prediction. A state's shares are as the DFT code divides it among the atoms, and another division would give other shares.", "zero_of_the_shifts": "The blank only adds HfO₂ to HfO₂, which should shift nothing, yet its vacuum step lies 0.26 ± 0.05 V from that of the stack with no layer, for an unknown cause. So the zero of these shifts is unsure by about that much, and those from the blank were mostly more negative than the measured ones. This layer's mean shift is negative from the blank and positive from the stack with no layer, so the calculation doesn't show which way it moves a threshold.", "threshold_shift_of_all_cells_V": {"mean": -0.036, "standard_error": 0.068, "cells": 126, "mean_from_the_stack_with_no_layer": 0.229}, "r2SCAN": {"vacuum_step_hafnia_less_silica_eV": -1.784, "slab_gap_eV": 3.347, "highest_filled_state_shares": {"Si": 0.02, "O": 0.96, "Hf": 0.0, "In": 0.01, "Nb": 0.01}, "lowest_empty_state_shares": {"Si": 0.0, "O": 0.32, "Hf": 0.09, "In": 0.01, "Nb": 0.58}, "threshold_shift_V": 0.411, "largest_force_left_eV_per_angstrom": 0.724, "dopants": {"In": {"effective_coordination_number": 4.12, "oxygen_bond_angstrom": 2.076, "share_of_its_oxygens_on_Si": 0.33, "share_of_its_oxygens_on_Hf": 0.33}, "Nb": {"effective_coordination_number": 4.9, "oxygen_bond_angstrom": 1.934, "share_of_its_oxygens_on_Si": 0.11, "share_of_its_oxygens_on_Hf": 0.61}}, "Si_O_Si_bridges": 44, "oxygens_on_one_Si": 8, "O_O_bonds": 0}, "structure_from_the_learned_potentials": {"cell_angstrom": [10.5, 10.5, 29.0], "elements": "Si Si Si O Si O Si O O O O Si Si Si Si O O Si O Si Si O O Si O Si O O Si O O Si O Si O Si Si O Si Si Si O O O O O O O O Si O O O O Si O O O O O O O O O O O O O O O O O O Hf Hf O O O O O O O O O Hf O O O O O O O O Hf O O O Hf O Hf O O Hf O Hf Hf Hf O O O Hf O O Hf Hf O O Hf O O Hf Hf O O O Hf Hf O O Hf Hf O Hf O O O O Hf Hf O O Hf O O In Nb O O O O O O In O In Nb O O In O O O O O O Nb O Nb", "tags": "101111000111011101011101101001101000010001110000010101001001000001010111211112112111222122212111221211221122222222112222112121111211212112121221111111111111111111111111", "positions_angstrom": [[3.449, 6.762, 13.473], [4.583, 10.281, 6.026], [4.237, 6.084, 10.436], [9.273, 10.126, 11.929], [10.11, 8.739, 11.876], [8.664, 3.77, 9.862], [7.96, 3.932, 8.411], [3.571, 0.845, 5.268], [2.392, 4.998, 7.53], [3.554, 0.132, 14.958], [5.599, 6.589, 9.641], [8.215, 6.394, 11.804], [2.43, 1.911, 5.785], [3.433, 1.079, 11.411], [5.003, 3.164, 10.298], [3.032, 0.796, 9.84], [4.439, 0.126, 7.629], [0.914, 2.234, 12.658], [9.932, 1.533, 7.284], [7.929, 3.56, 11.274], [9.256, 1.068, 11.188], [3.938, 6.585, 11.948], [4.771, 2.489, 8.806], [4.198, 9.789, 13.719], [6.403, 3.796, 10.806], [3.667, 1.329, 8.43], [3.017, 6.7, 9.621], [2.744, 3.464, 5.356], [8.448, 7.494, 6.582], [0.778, 8.681, 13.012], [0.126, 1.9, 11.248], [3.612, 7.319, 6.313], [2.047, 6.237, 14.165], [7.721, 10.218, 5.844], [0.664, 5.128, 5.664], [2.115, 6.365, 8.361], [6.062, 6.389, 8.051], [8.147, 2.072, 11.872], [2.249, 4.91, 5.905], [8.604, 1.15, 8.138], [9.87, 1.815, 5.68], [4.056, 4.47, 10.388], [10.446, 8.409, 10.325], [8.585, 6.586, 10.187], [9.361, 3.34, 5.343], [0.924, 1.578, 5.215], [7.606, 2.42, 7.953], [9.434, 7.773, 7.86], [8.337, 8.736, 5.542], [9.873, 7.237, 9.331], [4.711, 6.505, 7.191], [4.793, 1.957, 11.342], [7.852, 10.403, 7.457], [9.2, 7.503, 12.472], [9.651, 4.77, 6.086], [9.295, 4.494, 7.659], [0.61, 6.264, 8.986], [6.132, 10.405, 5.499], [3.072, 6.178, 5.256], [8.488, 4.794, 12.211], [4.128, 8.732, 5.726], [7.008, 7.414, 7.276], [8.808, 6.131, 5.752], [6.715, 4.896, 8.041], [2.352, 7.602, 7.322], [3.12, 3.047, 15.232], [8.712, 0.802, 5.101], [3.713, 8.253, 13.953], [2.51, 1.845, 7.412], [8.893, 0.763, 9.653], [6.8, 6.616, 12.571], [0.724, 3.742, 13.191], [8.731, 1.709, 23.826], [3.36, 6.948, 19.738], [8.572, 10.452, 19.719], [7.385, 8.537, 19.608], [7.132, 0.113, 18.239], [8.701, 3.46, 21.871], [9.03, 3.14, 15.542], [5.104, 3.453, 18.676], [1.047, 8.695, 23.899], [4.599, 0.114, 18.173], [7.44, 5.365, 19.266], [2.081, 5.0, 19.724], [4.856, 5.197, 22.356], [8.735, 8.702, 23.835], [8.698, 10.449, 21.879], [6.45, 8.363, 16.57], [5.976, 3.451, 22.059], [3.486, 1.702, 23.838], [8.704, 6.96, 21.87], [4.651, 1.596, 20.204], [0.731, 6.954, 22.07], [3.353, 3.407, 19.769], [7.476, 2.965, 17.906], [2.628, 2.679, 17.993], [3.487, 8.693, 23.826], [7.445, 6.951, 23.452], [2.046, 1.648, 20.15], [10.111, 5.206, 22.357], [4.948, 7.053, 18.383], [0.898, 8.517, 16.262], [7.44, 3.455, 23.452], [3.452, 6.931, 21.878], [8.638, 6.962, 19.79], [3.227, 10.439, 19.8], [10.111, 8.7, 22.369], [3.446, 10.454, 21.881], [3.447, 3.442, 21.872], [3.485, 5.188, 23.832], [10.112, 1.703, 22.364], [1.045, 1.704, 23.894], [1.042, 5.203, 23.89], [7.443, 10.453, 23.46], [5.852, 8.915, 18.335], [9.841, 5.216, 20.196], [0.724, 3.453, 22.073], [2.196, 10.449, 23.469], [6.296, 8.698, 23.883], [0.725, 10.45, 22.086], [8.618, 3.446, 19.633], [5.776, 5.234, 18.059], [6.29, 5.202, 23.881], [1.015, 1.509, 16.431], [8.732, 5.21, 23.822], [0.666, 5.369, 18.37], [3.063, 1.356, 16.406], [5.484, 1.963, 16.612], [7.311, 1.786, 20.056], [2.195, 6.945, 23.462], [0.784, 8.725, 18.397], [2.085, 8.726, 19.984], [4.855, 1.702, 22.362], [9.877, 8.738, 20.186], [6.293, 1.708, 23.885], [9.81, 1.696, 20.161], [9.903, 7.0, 18.227], [4.863, 8.697, 22.359], [0.778, 1.657, 18.532], [5.971, 10.452, 22.075], [9.974, 10.467, 18.249], [2.195, 3.449, 23.46], [5.977, 6.947, 22.061], [4.547, 5.259, 20.224], [7.111, 9.587, 15.13], [0.056, 8.04, 14.727], [2.066, 10.431, 18.081], [4.368, 5.681, 14.341], [5.797, 9.876, 13.672], [9.206, 9.337, 14.899], [3.901, 5.149, 17.004], [1.975, 6.995, 18.222], [6.421, 5.474, 14.216], [4.598, 8.779, 20.183], [9.845, 1.044, 15.334], [7.084, 2.809, 15.836], [10.234, 3.473, 18.353], [7.78, 1.0, 15.538], [10.252, 4.534, 14.729], [6.661, 4.967, 16.26], [6.528, 3.407, 14.194], [3.631, 10.224, 12.249], [9.621, 6.45, 14.954], [2.449, 2.059, 12.207], [0.444, 1.103, 13.68], [2.907, 4.822, 15.562], [1.14, 4.902, 16.37], [5.968, 1.676, 18.631]]}, "structure_after_r2SCAN": {"cell_angstrom": [10.5, 10.5, 29.0], "elements": "Si Si Si O Si O Si O O O O Si Si Si Si O O Si O Si Si O O Si O Si O O Si O O Si O Si O Si Si O Si Si Si O O O O O O O O Si O O O O Si O O O O O O O O O O O O O O O O O O Hf Hf O O O O O O O O O Hf O O O O O O O O Hf O O O Hf O Hf O O Hf O Hf Hf Hf O O O Hf O O Hf Hf O O Hf O O Hf Hf O O O Hf Hf O O Hf Hf O Hf O O O O Hf Hf O O Hf O O In Nb O O O O O O In O In Nb O O In O O O O O O Nb O Nb", "tags": "101111000111011101011101101001101000010001110000010101001001000001010111211112112111222122212111221211221122222222112222112121111211212112121221111111111111111111111111", "positions_angstrom": [[3.877, 6.852, 13.402], [4.583, 10.281, 6.026], [4.29, 6.092, 10.375], [9.498, 10.106, 11.866], [10.457, 8.8, 11.757], [8.654, 3.835, 9.866], [7.96, 3.932, 8.411], [3.571, 0.845, 5.268], [2.392, 4.998, 7.53], [4.122, 0.183, 14.546], [5.646, 6.606, 9.62], [8.521, 6.488, 11.856], [2.43, 1.911, 5.785], [3.548, 0.882, 11.352], [5.021, 3.158, 10.304], [3.041, 0.752, 9.809], [4.439, 0.126, 7.629], [1.017, 2.213, 12.506], [9.932, 1.533, 7.284], [7.969, 3.581, 11.291], [9.396, 1.082, 11.154], [4.191, 6.688, 11.854], [4.771, 2.489, 8.806], [4.763, 9.744, 13.392], [6.419, 3.759, 10.877], [3.667, 1.329, 8.43], [3.024, 6.683, 9.624], [2.744, 3.464, 5.356], [8.448, 7.494, 6.582], [1.2, 8.805, 12.797], [0.291, 1.896, 11.061], [3.612, 7.319, 6.313], [2.431, 6.464, 14.068], [7.721, 10.218, 5.844], [0.664, 5.128, 5.664], [2.115, 6.365, 8.361], [6.062, 6.389, 8.051], [8.318, 2.107, 11.85], [2.249, 4.91, 5.905], [8.604, 1.15, 8.138], [9.87, 1.815, 5.68], [4.098, 4.482, 10.381], [10.632, 8.494, 10.177], [8.691, 6.708, 10.234], [9.361, 3.34, 5.343], [0.924, 1.578, 5.215], [7.606, 2.42, 7.953], [9.434, 7.773, 7.86], [8.337, 8.736, 5.542], [9.947, 7.292, 9.305], [4.711, 6.505, 7.191], [4.759, 1.97, 11.348], [7.852, 10.403, 7.457], [9.755, 7.428, 12.398], [9.651, 4.77, 6.086], [9.295, 4.494, 7.659], [0.619, 6.245, 8.978], [6.132, 10.405, 5.499], [3.072, 6.178, 5.256], [8.563, 4.851, 12.196], [4.128, 8.732, 5.726], [7.008, 7.414, 7.276], [8.808, 6.131, 5.752], [6.715, 4.896, 8.041], [2.352, 7.602, 7.322], [3.59, 3.052, 14.813], [8.712, 0.802, 5.101], [4.409, 8.247, 13.926], [2.51, 1.845, 7.412], [8.898, 0.767, 9.653], [7.289, 6.938, 12.82], [1.186, 3.805, 12.872], [9.25, 1.511, 23.469], [3.851, 6.776, 19.389], [9.044, 10.259, 19.319], [7.893, 8.29, 19.105], [7.577, -0.087, 17.884], [9.22, 3.262, 21.515], [9.412, 3.044, 15.522], [5.575, 3.236, 18.45], [1.566, 8.497, 23.543], [5.045, -0.109, 17.797], [7.944, 5.11, 19.038], [2.597, 4.833, 19.411], [5.375, 5.0, 21.999], [9.254, 8.504, 23.479], [9.217, 10.251, 21.523], [6.884, 8.208, 16.05], [6.494, 3.253, 21.703], [4.004, 1.504, 23.481], [9.223, 6.762, 21.514], [5.157, 1.34, 19.87], [1.25, 6.756, 21.714], [3.811, 3.21, 19.445], [7.9, 2.73, 17.619], [3.092, 2.526, 17.659], [4.006, 8.495, 23.469], [7.964, 6.753, 23.095], [2.567, 1.478, 19.817], [10.63, 5.008, 22.0], [5.422, 6.874, 18.009], [1.372, 8.368, 15.976], [7.959, 3.257, 23.095], [3.971, 6.733, 21.521], [9.117, 6.748, 19.443], [3.722, 10.2, 19.468], [10.63, 8.503, 22.012], [3.965, 10.256, 21.524], [3.966, 3.244, 21.515], [4.004, 4.991, 23.475], [10.631, 1.505, 22.007], [1.564, 1.506, 23.538], [1.561, 5.005, 23.533], [7.962, 10.255, 23.103], [6.335, 8.712, 17.842], [10.367, 5.022, 19.858], [1.242, 3.255, 21.717], [2.715, 10.251, 23.113], [6.815, 8.501, 23.527], [1.244, 10.252, 21.729], [9.098, 3.211, 19.291], [6.24, 5.032, 17.904], [6.809, 5.004, 23.524], [1.596, 1.305, 16.08], [9.251, 5.012, 23.466], [1.139, 5.159, 18.091], [3.68, 1.425, 15.957], [5.832, 1.872, 16.348], [7.816, 1.54, 19.73], [2.714, 6.747, 23.106], [1.267, 8.497, 18.097], [2.59, 8.459, 19.707], [5.374, 1.505, 22.005], [10.372, 8.579, 19.801], [6.812, 1.51, 23.528], [10.332, 1.435, 19.794], [10.378, 6.766, 17.897], [5.382, 8.499, 22.002], [1.312, 1.452, 18.185], [6.49, 10.254, 21.719], [10.346, 10.332, 17.726], [2.714, 3.251, 23.104], [6.496, 6.749, 21.704], [5.076, 5.102, 19.876], [7.652, 9.362, 14.556], [0.606, 7.793, 14.44], [2.43, 10.178, 17.904], [4.742, 5.653, 14.157], [6.334, 9.937, 13.209], [9.704, 9.124, 14.714], [4.33, 4.899, 16.805], [2.449, 6.803, 17.873], [6.844, 5.529, 14.24], [5.121, 8.585, 19.824], [10.268, 0.609, 15.415], [7.564, 2.626, 15.538], [10.72, 3.261, 18.044], [8.153, 0.814, 15.237], [10.612, 4.277, 14.504], [7.139, 4.855, 16.148], [6.957, 3.433, 14.006], [4.059, 9.966, 11.942], [10.119, 6.262, 14.75], [2.481, 1.505, 12.38], [0.049, 1.488, 13.576], [3.338, 4.78, 15.348], [1.56, 4.716, 16.081], [6.405, 1.445, 18.303]]}, "run_times": ["melt and quench of 2 cells with the learned potential PET-MAD, 64 runs (168 atoms): 4,223 to 6,777 s each on 4 vCPUs (AMD EPYC).", "r²SCAN relaxation, 127 runs (168 atoms): 143 to 1,041 s each on 16 vCPUs (AMD EPYC, Intel Xeon).", "HSE06 single point, 4 runs (168 atoms): 606 to 761 s each on 16 vCPUs (AMD EPYC, Intel Xeon)."]}